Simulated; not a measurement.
{"formula": "LaY7O12", "space_group": "I2_12_12_1", "property": "surface energy and band edges", "of": {"face": "(0 1 1)", "terminations": ["O, with YO at 0.09 Å beneath it as cut", "Y, with O at 0.09 Å beneath it as cut"]}, "method": {"name": "r²SCAN on a slab, with HSE06 for the band edges that are marked so", "program": "dft", "known_error": "In our tests on ten faces, ionisation energies were on average 0.4 eV off in HSE06 and 0.8 in r²SCAN, and up to 1.1 and 1.7 too low (MgO), and seven faces' affinities 0.3 and 0.4 eV off on average, and up to 0.9 and 1.2; the surface energy is untested."}, "notes": ["The band edges are the crystal's own, and leave out the face's states in the gap, which either side may hold.", "The cut breaks 13.6 Y–O (2.23 to 2.37 Å) and 1.2 La–O (2.35 Å) bonds per nm², for the two new faces together.", "The slab's two sides differ, so its energy and stress are their means, and any pair of numbers is in the order of the terminations.", "The slab is bare and stoichiometric. A learned potential (PET-OMat) chose its cut and starting positions, from which r²SCAN relaxed it, with its middle held. A reconstruction may have been missed.", "The remaining notes are on the crystal's structure and ground state.", "The gap in r²SCAN is typically 20 to 30% too narrow, by our tests."], "caution": "Some of these results are doubtful; see the notes after them.", "values": {"mean_surface_energy_J_per_m2": 1.28, "ionisation_energy_eV": [4.87, 4.96], "electron_affinity_eV": [0.56, 0.65], "ionisation_energy_hse06_eV": [5.54, 5.64], "electron_affinity_hse06_eV": [0.22, 0.32], "filled_surface_states_above_valence_top_eV": 0.21, "empty_surface_states_below_conduction_bottom_eV": 0.65, "mean_tensile_surface_stress_averaged_over_directions_N_per_m": 0.3, "outer_atoms_move_out_from_slab_middle_A": [{"O": -0.07}, {"Y": -0.2}]}, "structure": {"cell": {"a": 10.697, "b": 10.707, "c": 10.721}, "sites": [["La", "4c", 0, 0.25, 0.2214], ["Y", "4a", 0.2852, 0, 0.25], ["Y", "4a", 0.7786, 0, 0.25], ["Y", "4b", 0.25, 0.214, 0], ["Y", "4b", 0.25, 0.7178, 0], ["Y", "4c", 0, 0.25, 0.7172], ["Y", "8d", 0.0025, 0.4989, 0.9955], ["O", "8d", 0.0977, 0.141, 0.869], ["O", "8d", 0.104, 0.3658, 0.3765], ["O", "8d", 0.1289, 0.4001, 0.6432], ["O", "8d", 0.1335, 0.0897, 0.134], ["O", "8d", 0.1394, 0.1305, 0.5988], ["O", "8d", 0.146, 0.3711, 0.0971]], "relaxed_in": "r²SCAN", "starting_structure": "a guess, made by putting other elements into another crystal's structure, and relaxing or resizing it with learned potentials", "slab": {"atoms": 120, "thickness_A": 22.7, "surface_cell": {"a": 9.27, "b": 9.27, "gamma": 109.6}}}, "ground_state": {"method": "r²SCAN", "program": "dft", "energy_above_hull_meV_per_atom": 13, "magnetic_order": "none"}, "notes_on_the_results": {"notes": ["The lowest of the face's empty states lies only 1.21 eV under the lower of the two vacuum levels. If it's on that side, it may reach well outside the face.", "Another cut of this face gives 1.24 J/m², as the mean of its two sides."]}, "run_times": {"this_property": ["The learned potential PET-OMat, first guess at the structure, which DFT may not use (40 atoms): 8 s on 4 vCPUs (Intel Xeon).", "The learned potential PET-OMat, screening and relaxations of candidate slabs, 4 runs: from 71 s (at most 128 atoms, 1 face) to 10 min (at most 128 atoms, 11 faces) on 16 vCPUs, summing to 18 min.", "r²SCAN single point, 18 runs: from 21 s (40 atoms, 36 k-points) to 5.1 min (240 atoms, 4 k-points, cell with vacuum) on 16 vCPUs (AMD EPYC), summing to 29 min.", "r²SCAN single point (40 atoms, 32 k-points): 55 s on 4 vCPUs (AMD EPYC).", "r²SCAN relaxation in a fixed cell, 8 runs (4 k-points, cell with vacuum): from 50 s (80 atoms, 5 steps) to 5.9 min (240 atoms, 5 steps) on 16 vCPUs (AMD EPYC), summing to 16 min.", "r²SCAN single point with band energies, 4 runs (bands at 14 k-points, cell with vacuum): from 3.5 min (120 atoms, 9 k-points) to 16 min (240 atoms, 4 k-points) on 16 vCPUs (AMD EPYC), summing to 27 min.", "r²SCAN single point with band energies, 2 runs (40 atoms, bands at 1 k-point): 23 s (2×2×2 k-mesh) and 34 s (16 k-points) on 4 vCPUs (AMD EPYC).", "HSE06 single point (40 atoms, 2×2×2 k-mesh): 24 s on 16 vCPUs (AMD EPYC).", "HSE06 single point (160 atoms, 1 k-point, cell with vacuum): 18 min on 16 vCPUs (AMD EPYC).", "HSE06 single point, 3 runs (80 atoms, 4 k-points, cell with vacuum): 37 to 46 min each on 32 vCPUs (AMD EPYC), summing to 2.1 h.", "Together these used 98 vCPU-hours.", "These runs were for 4 cuts of its faces together."]}}